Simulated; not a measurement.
{"material": "amorphous SiO₂/largely crystalline HfO₂ with an oxide layer of 50% Ta and 50% Y", "family": "dipole layers between amorphous silica and largely crystalline hafnia", "design": {"dopant": "Y", "codopant": "Ta", "share": 50}, "added_cations_1e14_per_cm2": {"Ta": 3.63, "Y": 3.63}, "method": "Learned potentials made this structure. NEP89 quenched the two films, and PET-MAD relaxed them, and then, with every mass set to 25 u, melted the middle of the stack at 5000 K, held it at 3200 K for 4.5 ps, cooled it to 1400 K in 9 ps and then to 100 K, and relaxed it. r²SCAN at 500 eV (PAW, Γ point, dipole correction) then relaxed it for up to 12 steps, towards 0.12 eV/Å. Atoms tagged 0 stayed where the potentials put them, and those tagged 2 moved as one body. The undoped stacks' and crystalline oxides' values were calculated beforehand in the DFT code, with the same PAW files. A threshold shift is the vacuum step of a blank, which is the same stack with a layer of HfO₂, less this stack's.", "check_against_measurements": "This method missed its check: for six elements, differences between mean shifts were 0.32 V off, where 0.25 was allowed and predicting no change gives 0.44. That supports a large change's direction, and not its size. The other quantities are unchecked. Measured with Y alone, in other stacks: −0.14 V for 0.1 nm of its oxide, and −0.22 V for 0.7 nm (Zheng et al., IEEE Transactions on Electron Devices, 2022).", "limits": "There is no silicon channel, gate metal or fixed charge, and the layer was put at the interface by hand. The potentials have no explicit long-range electrostatics. PET-MAD's energies favour large dipoles more than r²SCAN's do, so it probably exaggerates differences between layers. The slab's free faces can set its gap. The melt's height is fixed by an assumed volume for each oxide, which the added thickness mostly repeats.", "note": "This is one small glass. Its step scatters from glass to glass by 0.6 to 1.2 V, depending on the layer, so only the mean of many is a prediction. A state's shares are as the DFT code divides it among the atoms, and another division would give other shares.", "zero_of_the_shifts": "The blank only adds HfO₂ to HfO₂, which should shift nothing, yet its vacuum step lies 0.26 ± 0.05 V from that of the stack with no layer, for an unknown cause. So the zero of these shifts is unsure by about that much, and those from the blank were mostly more negative than the measured ones. This layer's mean shift is negative from the blank and positive from the stack with no layer, so the calculation doesn't show which way it moves a threshold.", "threshold_shift_of_all_cells_V": {"mean": -0.255, "standard_error": 0.076, "cells": 125, "mean_from_the_stack_with_no_layer": 0.014}, "r2SCAN": {"vacuum_step_hafnia_less_silica_eV": -1.751, "slab_gap_eV": 3.407, "highest_filled_state_shares": {"O": 0.95, "Si": 0.03, "Hf": 0.0, "Y": 0.01, "Ta": 0.0}, "lowest_empty_state_shares": {"O": 0.35, "Si": 0.0, "Hf": 0.18, "Y": 0.01, "Ta": 0.45}, "threshold_shift_V": 1.017, "largest_force_left_eV_per_angstrom": 0.152, "dopants": {"Ta": {"effective_coordination_number": 4.53, "oxygen_bond_angstrom": 1.902, "share_of_its_oxygens_on_Si": 0.18, "share_of_its_oxygens_on_Hf": 0.59}, "Y": {"effective_coordination_number": 4.5, "oxygen_bond_angstrom": 2.214, "share_of_its_oxygens_on_Si": 0.4, "share_of_its_oxygens_on_Hf": 0.55}}, "Si_O_Si_bridges": 42, "oxygens_on_one_Si": 12, "O_O_bonds": 0}, "structure_from_the_learned_potentials": {"cell_angstrom": [10.5, 10.5, 30.0], "elements": "O O Si O O O O O O O Si O O O Si Si O O Si Si O O Si Si O O Si O Si Si O Si Si Si Si Si O Si Si O Si O Si O O O O O Si O O O O O O Si O O O O O O O Si O O Si O O O O O O Hf Hf Hf O O O Hf O O O O O Hf O O O Hf Hf Hf O O O Hf O O O O O Hf O O O O O O O Hf O O O O Hf O Hf O O Hf Hf O O O Hf O O O O O Hf O Hf Hf Hf Hf O Hf O O O Hf O Hf O Y O Y Ta O Y O O O O Ta O Y O O Ta O O O O O Ta O", "tags": "101000101101001011110110100000111000111111111010111100001000001000010111221122212111221111121222212112122121221211111212211122222221111211122221111111111111111111111111", "positions_angstrom": [[8.559, 8.696, 10.357], [10.096, 2.97, 6.355], [1.018, 9.665, 11.453], [10.276, 7.886, 8.478], [8.275, 9.634, 7.835], [0.673, 5.413, 7.597], [8.113, 4.468, 10.772], [6.567, 9.819, 5.69], [1.354, 6.421, 10.052], [3.127, 2.306, 14.745], [7.968, 6.648, 6.704], [4.336, 4.64, 13.461], [10.433, 0.871, 7.9], [6.603, 4.826, 8.696], [4.607, 9.38, 13.908], [10.237, 1.318, 6.345], [3.039, 4.156, 16.964], [10.218, 9.96, 12.274], [5.049, 1.738, 10.204], [1.97, 6.762, 11.521], [8.426, 7.992, 5.848], [2.928, 4.251, 11.043], [4.077, 5.035, 11.875], [3.906, 7.888, 8.254], [3.604, 6.592, 11.722], [9.047, 0.356, 5.721], [1.273, 0.52, 8.731], [5.052, 3.951, 6.875], [8.095, 9.594, 6.222], [8.754, 8.41, 8.787], [5.567, 4.981, 11.237], [4.954, 9.227, 10.747], [2.383, 1.67, 11.314], [2.573, 0.771, 6.191], [4.541, 2.48, 7.325], [5.128, 10.182, 6.355], [2.162, 0.214, 11.914], [1.446, 4.182, 11.799], [7.416, 8.197, 11.482], [7.13, 9.481, 12.378], [6.632, 4.261, 10.224], [4.494, 9.507, 12.276], [8.99, 4.474, 15.684], [1.568, 2.661, 12.35], [1.444, 5.601, 12.602], [2.347, 10.496, 7.626], [3.99, 1.914, 11.41], [4.578, 6.407, 8.105], [9.374, 3.524, 10.337], [9.22, 2.031, 10.786], [7.677, 6.877, 12.315], [6.375, 2.643, 10.424], [7.896, 7.128, 8.273], [5.435, 1.147, 7.037], [3.135, 2.264, 6.529], [9.962, 4.317, 7.317], [5.455, 0.176, 10.105], [4.354, 2.448, 8.932], [2.32, 7.533, 8.015], [6.473, 6.124, 6.347], [8.878, 5.3, 6.594], [1.109, 0.936, 5.51], [3.833, 8.649, 9.705], [0.96, 6.769, 8.491], [9.624, 3.639, 8.764], [4.681, 8.892, 7.24], [5.628, 5.337, 7.498], [1.844, 1.702, 9.746], [3.78, 10.468, 5.431], [1.553, 8.223, 11.918], [3.39, 0.46, 17.058], [0.901, 9.855, 9.82], [5.775, 5.68, 22.558], [7.029, 2.178, 24.14], [8.645, 3.819, 19.19], [5.965, 2.244, 20.435], [8.498, 5.682, 22.745], [5.775, 2.179, 22.557], [5.737, 0.429, 24.514], [0.835, 6.056, 17.24], [5.736, 7.435, 24.514], [10.378, 7.351, 20.789], [1.969, 3.861, 20.699], [7.745, 5.364, 15.139], [0.483, 3.931, 24.506], [9.614, 7.43, 23.033], [1.809, 0.462, 20.733], [9.616, 9.289, 19.006], [8.266, 4.124, 17.138], [3.229, 0.401, 19.263], [8.521, 0.548, 19.216], [7.032, 9.177, 24.14], [7.094, 0.473, 20.69], [3.25, 2.181, 22.754], [5.778, 9.175, 22.556], [9.612, 3.93, 23.032], [0.483, 0.43, 24.507], [9.766, 7.202, 17.615], [8.499, 9.179, 22.746], [4.62, 3.99, 20.788], [5.274, 7.997, 14.309], [4.362, 7.433, 23.044], [5.139, 5.516, 15.758], [8.179, 7.428, 24.562], [2.924, 3.93, 24.566], [7.152, 3.964, 20.638], [5.736, 3.933, 24.515], [10.406, 4.894, 18.734], [8.177, 3.93, 24.558], [1.774, 9.179, 24.139], [9.861, 3.913, 20.935], [0.482, 7.43, 24.507], [2.156, 9.014, 19.225], [4.729, 7.42, 20.756], [6.101, 5.773, 20.424], [5.088, 0.123, 14.934], [0.763, 2.177, 20.433], [0.526, 5.674, 22.55], [0.791, 0.692, 15.632], [1.776, 5.678, 24.138], [7.031, 5.68, 24.139], [2.266, 5.836, 19.103], [8.327, 0.744, 16.964], [7.031, 7.406, 17.155], [9.613, 0.431, 23.034], [3.247, 9.183, 22.754], [2.923, 0.431, 24.569], [3.248, 5.682, 22.752], [0.522, 2.178, 22.552], [8.179, 0.429, 24.561], [4.364, 0.431, 23.045], [9.816, 0.463, 20.899], [6.642, 5.489, 17.071], [0.574, 9.26, 20.422], [5.922, 9.27, 20.373], [4.364, 3.933, 23.042], [2.272, 7.246, 16.799], [3.33, 3.851, 19.107], [7.27, 7.66, 20.352], [0.524, 9.176, 22.552], [8.496, 2.179, 22.745], [1.776, 2.18, 24.138], [2.922, 7.43, 24.567], [0.746, 5.481, 20.461], [4.542, 0.432, 20.898], [5.78, 0.762, 16.944], [4.655, 2.095, 18.867], [8.494, 0.507, 12.018], [2.694, 0.592, 15.358], [7.272, 2.206, 18.833], [6.229, 6.244, 13.715], [9.857, 2.133, 18.945], [4.728, 9.509, 18.722], [8.55, 0.503, 14.226], [0.134, 4.272, 10.954], [9.432, 1.219, 15.559], [2.153, 2.174, 18.895], [3.597, 7.52, 18.394], [5.475, 2.861, 16.152], [5.122, 5.48, 18.603], [4.119, 3.875, 15.463], [7.731, 5.771, 18.977], [10.438, 5.14, 15.732], [6.062, 8.06, 10.566], [9.221, 3.006, 15.016], [2.979, 9.544, 14.37], [8.254, 7.803, 18.581], [7.198, 9.524, 18.59]]}, "structure_after_r2SCAN": {"cell_angstrom": [10.5, 10.5, 30.0], "elements": "O O Si O O O O O O O Si O O O Si Si O O Si Si O O Si Si O O Si O Si Si O Si Si Si Si Si O Si Si O Si O Si O O O O O Si O O O O O O Si O O O O O O O Si O O Si O O O O O O Hf Hf Hf O O O Hf O O O O O Hf O O O Hf Hf Hf O O O Hf O O O O O Hf O O O O O O O Hf O O O O Hf O Hf O O Hf Hf O O O Hf O O O O O Hf O Hf Hf Hf Hf O Hf O O O Hf O Hf O Y O Y Ta O Y O O O O Ta O Y O O Ta O O O O O Ta O", "tags": "101000101101001011110110100000111000111111111010111100001000001000010111221122212111221111121222212112122121221211111212211122222221111211122221111111111111111111111111", "positions_angstrom": [[8.569, 8.818, 10.326], [10.096, 2.97, 6.355], [0.973, 9.706, 11.484], [10.276, 7.886, 8.478], [8.275, 9.634, 7.835], [0.673, 5.413, 7.597], [8.136, 4.4, 10.784], [6.567, 9.819, 5.69], [1.346, 6.449, 10.053], [3.345, 2.361, 14.501], [7.968, 6.648, 6.704], [4.42, 4.699, 13.344], [10.433, 0.871, 7.9], [6.603, 4.826, 8.696], [4.673, 9.282, 13.789], [10.237, 1.318, 6.345], [3.44, 4.398, 16.715], [10.157, 10.018, 12.286], [5.053, 1.741, 10.197], [1.967, 6.819, 11.505], [8.426, 7.992, 5.848], [2.972, 4.281, 10.975], [4.105, 5.108, 11.785], [3.906, 7.888, 8.254], [3.609, 6.651, 11.628], [9.047, 0.356, 5.721], [1.273, 0.52, 8.731], [5.052, 3.951, 6.875], [8.095, 9.594, 6.222], [8.754, 8.41, 8.787], [5.612, 5.056, 11.175], [5.0, 9.233, 10.676], [2.378, 1.683, 11.303], [2.573, 0.771, 6.191], [4.541, 2.48, 7.325], [5.128, 10.182, 6.355], [2.114, 0.259, 11.965], [1.496, 4.228, 11.746], [7.48, 8.176, 11.422], [7.193, 9.33, 12.474], [6.663, 4.259, 10.209], [4.52, 9.497, 12.179], [9.369, 4.965, 15.392], [1.6, 2.718, 12.316], [1.505, 5.628, 12.572], [2.347, 10.496, 7.626], [3.992, 1.88, 11.398], [4.578, 6.407, 8.105], [9.427, 3.512, 10.338], [9.358, 2.011, 10.77], [7.841, 6.779, 12.039], [6.368, 2.653, 10.45], [7.896, 7.128, 8.273], [5.435, 1.147, 7.037], [3.135, 2.264, 6.529], [9.962, 4.317, 7.317], [5.534, 0.196, 10.089], [4.354, 2.448, 8.932], [2.32, 7.533, 8.015], [6.473, 6.124, 6.347], [8.878, 5.3, 6.594], [1.109, 0.936, 5.51], [3.849, 8.677, 9.679], [0.96, 6.769, 8.491], [9.624, 3.639, 8.764], [4.681, 8.892, 7.24], [5.628, 5.337, 7.498], [1.856, 1.707, 9.734], [3.78, 10.468, 5.431], [1.516, 8.259, 11.94], [3.457, 0.694, 16.82], [0.903, 9.872, 9.842], [6.166, 6.224, 22.254], [7.421, 2.722, 23.836], [9.014, 4.376, 18.913], [6.343, 2.799, 20.139], [8.89, 6.226, 22.441], [6.167, 2.723, 22.253], [6.129, 0.973, 24.21], [1.152, 6.621, 16.94], [6.128, 7.979, 24.21], [10.732, 7.88, 20.491], [2.337, 4.377, 20.401], [8.169, 5.924, 14.866], [0.874, 4.475, 24.202], [10.006, 7.974, 22.728], [2.166, 0.982, 20.439], [9.954, 9.826, 18.717], [8.639, 4.649, 16.853], [3.567, 0.92, 18.967], [8.88, 1.118, 18.899], [7.424, 9.721, 23.836], [7.463, 0.999, 20.378], [3.642, 2.725, 22.45], [6.17, 9.72, 22.252], [10.004, 4.474, 22.728], [0.875, 0.974, 24.203], [10.071, 7.768, 17.236], [8.891, 9.724, 22.442], [5.01, 4.569, 20.498], [5.245, 7.835, 14.131], [4.754, 7.977, 22.74], [5.687, 5.354, 15.501], [8.571, 7.973, 24.258], [3.316, 4.475, 24.262], [7.528, 4.547, 20.364], [6.128, 4.477, 24.211], [10.742, 5.495, 18.446], [8.569, 4.474, 24.254], [2.166, 9.723, 23.835], [10.245, 4.46, 20.634], [0.874, 7.974, 24.203], [2.528, 9.483, 19.016], [5.1, 7.968, 20.47], [6.455, 6.311, 20.112], [5.325, -0.03, 14.724], [1.12, 2.701, 20.129], [0.917, 6.218, 22.246], [0.868, 0.929, 15.246], [2.168, 6.222, 23.834], [7.423, 6.224, 23.835], [2.623, 6.339, 18.78], [8.647, 1.24, 16.663], [7.315, 7.992, 16.856], [10.005, 0.975, 22.73], [3.639, 9.727, 22.45], [3.315, 0.975, 24.265], [3.64, 6.226, 22.448], [0.914, 2.722, 22.248], [8.571, 0.973, 24.257], [4.755, 0.975, 22.741], [10.179, 1.018, 20.591], [7.049, 6.035, 16.773], [0.919, 9.788, 20.126], [6.283, 9.815, 20.076], [4.756, 4.477, 22.738], [2.639, 7.757, 16.519], [3.693, 4.329, 18.82], [7.644, 8.219, 20.043], [0.916, 9.72, 22.248], [8.887, 2.724, 22.441], [2.168, 2.724, 23.834], [3.314, 7.975, 24.263], [1.136, 6.015, 20.158], [4.91, 0.917, 20.604], [6.16, 0.661, 16.53], [4.96, 2.633, 18.678], [8.391, 0.468, 11.82], [2.759, 0.708, 15.124], [7.67, 2.79, 18.604], [6.401, 6.217, 13.471], [10.223, 2.691, 18.64], [5.102, 10.021, 18.386], [8.436, 1.068, 13.932], [0.16, 4.319, 10.936], [9.584, 1.658, 15.142], [2.48, 2.669, 18.601], [3.941, 8.018, 18.13], [5.702, 2.687, 15.835], [5.488, 6.044, 18.28], [4.441, 3.858, 15.249], [8.092, 6.33, 18.657], [10.836, 5.593, 15.475], [6.124, 8.088, 10.499], [9.559, 3.49, 14.722], [3.09, 9.582, 14.277], [8.595, 8.357, 18.26], [7.548, 10.082, 18.257]]}, "run_times": ["melt and quench of 2 cells with the learned potential PET-MAD, 64 runs (168 atoms): 2,266 to 6,217 s each on 4 vCPUs (AMD EPYC, Intel Xeon).", "r²SCAN relaxation, 128 runs (168 atoms): 132 to 744 s each on 16 vCPUs (AMD EPYC, Intel Xeon).", "HSE06 single point, 4 runs (168 atoms): 416 to 631 s each on 16 vCPUs (AMD EPYC)."]}